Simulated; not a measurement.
{"series": "A free film of a compound in the phase monoclinic (P2₁/c) with (011) faces, 8 layers of cations thick, at +1.5% biaxial strain, bare", "what_changes": "the compound", "about": "These values are gathered from the members' own records, and the series may have further members that aren't given here. A pair of members is compared in the methods that have both. The methods disagree on it if two put it in opposite orders, each by more than any stated margin, and it's otherwise too close to tell if one is within that margin. Signs are counted likewise. A percentage is null where the mean size is within the margin. Agreement between methods doesn't show that they're right.", "quantities": [{"quantity": "the mean surface energy of its two faces, in J/m²", "methods_and_checks": ["Single points, in VASP unless another code is named, on r²SCAN+rVV10 structures that the learned potential PET-MAD searched, at 0 K with static nuclei. One-shot HSE06 is HSE06's energy and levels on r²SCAN+rVV10's orbitals, without self-consistency. r²SCAN+rVV10's bare surface energies, as means over Wulff shapes, against 17 measured on oxides, nearly all by calorimetry on powders: 28% off on average (our mark is 25%), and 7 are too large in size; the changes between them are 79% off (mark 50%), and 37 of 49 go the right way. This missed our marks. The measurements disagree too: monoclinic ZrO2 has 3.45 J/m² by its heat of solution (Radha et al., 2009), and 1.93 by that of adsorbing water (Drazin and Castro, 2015). r²SCAN+rVV10's shifts of the outer atoms, against 18 from diffraction on TiO2, Al2O3, MgO and ZnO: 64% off on average (our mark is 40%), and 12 are too large in size; 16 of 18 have the right sign. This missed our marks. A search with twice the effort, from another seed, found a lower form, by over 0.02 J/m², in 0 of 40 bare films that keep their phase. The largest gain was 0.00 J/m², or 0% of their mean surface energy. The records give the forms so found, but a film with no such start may have missed as much."], "members": [{"member": "HfO2", "r²SCAN+rVV10": 1.915, "r²SCAN": 1.687, "PBEsol": 1.573, "LDA": 1.758, "one-shot HSE06": 1.545, "HSE06": 1.54}, {"member": "ZrO2", "r²SCAN+rVV10": 1.742, "r²SCAN": 1.532, "PBEsol": 1.431, "LDA": 1.617, "one-shot HSE06": 1.418, "HSE06": 1.419, "PBEsol in Quantum ESPRESSO": 1.443}, {"member": "Hf0.5Zr0.5O2", "r²SCAN+rVV10": 1.825, "r²SCAN": 1.605, "PBEsol": 1.499, "LDA": 1.685, "one-shot HSE06": 1.478, "HSE06": 1.476}], "agreement": {"margin": 0.02, "all methods": {"on_each_member's_sign": {"agree": 3, "disagree": 0}, "on_each_pair's_order": {"agree": 3, "disagree": 0}}, "r²SCAN against r²SCAN+rVV10": {"on_each_member's_sign": {"agree": 3, "disagree": 0}, "on_each_pair's_order": {"agree": 3, "disagree": 0}, "mean_difference": -0.219, "mean_absolute_difference_as_percent_of_the_mean_size": 12.0, "mean_absolute_difference_in_changes_between_members_as_percent_of_their_mean_size": 10.4}, "PBEsol against r²SCAN+rVV10": {"on_each_member's_sign": {"agree": 3, "disagree": 0}, "on_each_pair's_order": {"agree": 3, "disagree": 0}, "mean_difference": -0.326, "mean_absolute_difference_as_percent_of_the_mean_size": 17.9, "mean_absolute_difference_in_changes_between_members_as_percent_of_their_mean_size": 17.9}, "LDA against r²SCAN+rVV10": {"on_each_member's_sign": {"agree": 3, "disagree": 0}, "on_each_pair's_order": {"agree": 3, "disagree": 0}, "mean_difference": -0.141, "mean_absolute_difference_as_percent_of_the_mean_size": 7.7, "mean_absolute_difference_in_changes_between_members_as_percent_of_their_mean_size": 18.5}, "one-shot HSE06 against r²SCAN+rVV10": {"on_each_member's_sign": {"agree": 3, "disagree": 0}, "on_each_pair's_order": {"agree": 3, "disagree": 0}, "mean_difference": -0.347, "mean_absolute_difference_as_percent_of_the_mean_size": 19.0, "mean_absolute_difference_in_changes_between_members_as_percent_of_their_mean_size": 26.6}, "HSE06 against r²SCAN+rVV10": {"on_each_member's_sign": {"agree": 3, "disagree": 0}, "on_each_pair's_order": {"agree": 3, "disagree": 0}, "mean_difference": -0.349, "mean_absolute_difference_as_percent_of_the_mean_size": 19.1, "mean_absolute_difference_in_changes_between_members_as_percent_of_their_mean_size": 30.1}}}, {"quantity": "the film's energy over the compound's usual crystal, in meV per cation", "methods_and_checks": ["Single points, in VASP unless another code is named, on r²SCAN+rVV10 structures that the learned potential PET-MAD searched, at 0 K with static nuclei. One-shot HSE06 is HSE06's energy and levels on r²SCAN+rVV10's orbitals, without self-consistency. r²SCAN+rVV10's bare surface energies, as means over Wulff shapes, against 17 measured on oxides, nearly all by calorimetry on powders: 28% off on average (our mark is 25%), and 7 are too large in size; the changes between them are 79% off (mark 50%), and 37 of 49 go the right way. This missed our marks. The measurements disagree too: monoclinic ZrO2 has 3.45 J/m² by its heat of solution (Radha et al., 2009), and 1.93 by that of adsorbing water (Drazin and Castro, 2015). r²SCAN+rVV10's shifts of the outer atoms, against 18 from diffraction on TiO2, Al2O3, MgO and ZnO: 64% off on average (our mark is 40%), and 12 are too large in size; 16 of 18 have the right sign. This missed our marks. A search with twice the effort, from another seed, found a lower form, by over 0.02 J/m², in 0 of 40 bare films that keep their phase. The largest gain was 0.00 J/m², or 0% of their mean surface energy. The records give the forms so found, but a film with no such start may have missed as much."], "members": [{"member": "HfO2", "r²SCAN+rVV10": 589.7, "r²SCAN": 514.3, "PBEsol": 484.6, "LDA": 557.3, "one-shot HSE06": 472.4, "HSE06": 470.8}, {"member": "ZrO2", "r²SCAN+rVV10": 544.9, "r²SCAN": 474.5, "PBEsol": 452.9, "LDA": 524.6, "one-shot HSE06": 443.8, "HSE06": 443.7}, {"member": "Hf0.5Zr0.5O2", "r²SCAN+rVV10": 566.1, "r²SCAN": 493.1, "PBEsol": 467.9, "LDA": 540.3, "one-shot HSE06": 457.1, "HSE06": 456.2}], "agreement": {"margin": 3.0, "all methods": {"on_each_member's_sign": {"agree": 3, "disagree": 0}, "on_each_pair's_order": {"agree": 3, "disagree": 0}}, "r²SCAN against r²SCAN+rVV10": {"on_each_member's_sign": {"agree": 3, "disagree": 0}, "on_each_pair's_order": {"agree": 3, "disagree": 0}, "mean_difference": -72.9, "mean_absolute_difference_as_percent_of_the_mean_size": 12.9, "mean_absolute_difference_in_changes_between_members_as_percent_of_their_mean_size": 11.2}, "PBEsol against r²SCAN+rVV10": {"on_each_member's_sign": {"agree": 3, "disagree": 0}, "on_each_pair's_order": {"agree": 3, "disagree": 0}, "mean_difference": -98.4, "mean_absolute_difference_as_percent_of_the_mean_size": 17.4, "mean_absolute_difference_in_changes_between_members_as_percent_of_their_mean_size": 29.2}, "LDA against r²SCAN+rVV10": {"on_each_member's_sign": {"agree": 3, "disagree": 0}, "on_each_pair's_order": {"agree": 3, "disagree": 0}, "mean_difference": -26.2, "mean_absolute_difference_as_percent_of_the_mean_size": 4.6, "mean_absolute_difference_in_changes_between_members_as_percent_of_their_mean_size": 27.0}, "one-shot HSE06 against r²SCAN+rVV10": {"on_each_member's_sign": {"agree": 3, "disagree": 0}, "on_each_pair's_order": {"agree": 3, "disagree": 0}, "mean_difference": -109.0, "mean_absolute_difference_as_percent_of_the_mean_size": 19.3, "mean_absolute_difference_in_changes_between_members_as_percent_of_their_mean_size": 36.2}, "HSE06 against r²SCAN+rVV10": {"on_each_member's_sign": {"agree": 3, "disagree": 0}, "on_each_pair's_order": {"agree": 3, "disagree": 0}, "mean_difference": -110.0, "mean_absolute_difference_as_percent_of_the_mean_size": 19.4, "mean_absolute_difference_in_changes_between_members_as_percent_of_their_mean_size": 39.5}}}, {"quantity": "the film's gap, in eV", "methods_and_checks": ["Single points, in VASP unless another code is named, on r²SCAN+rVV10 structures that the learned potential PET-MAD searched, at 0 K with static nuclei. One-shot HSE06 is HSE06's energy and levels on r²SCAN+rVV10's orbitals, without self-consistency. The crystals' ionisation energies in HSE06, one-shot or self-consistent, against 9 from photoemission on oxides and GaN: 7% off on average (our mark is 10%), and 3 are too large in size; the changes between them are 71% off (mark 50%), and 24 of 27 go the right way. This missed our marks. A search with twice the effort, from another seed, found a lower form, by over 0.02 J/m², in 0 of 40 bare films that keep their phase. The largest gain was 0.00 J/m², or 0% of their mean surface energy. The records give the forms so found, but a film with no such start may have missed as much. One-shot gaps are wider than self-consistent ones by 10% in TiO2, 32% in CeO2, and within 5% of them in our other compounds that had both."], "members": [{"member": "HfO2", "r²SCAN+rVV10": 4.41, "one-shot HSE06": 5.41, "HSE06": 5.27}, {"member": "ZrO2", "r²SCAN+rVV10": 4.07, "one-shot HSE06": 5.23, "HSE06": 5.11}, {"member": "Hf0.5Zr0.5O2", "r²SCAN+rVV10": 4.09, "one-shot HSE06": 5.27, "HSE06": 5.13}], "agreement": {"margin": 0.05, "all methods": {"on_each_member's_sign": {"agree": 3, "disagree": 0}, "on_each_pair's_order": {"agree": 2, "disagree": 0, "too_close_to_tell": 1}}, "one-shot HSE06 against r²SCAN+rVV10": {"on_each_member's_sign": {"agree": 3, "disagree": 0}, "on_each_pair's_order": {"agree": 2, "disagree": 0, "too_close_to_tell": 1}, "mean_difference": 1.11, "mean_absolute_difference_as_percent_of_the_mean_size": 26.6, "mean_absolute_difference_in_changes_between_members_as_percent_of_their_mean_size": 52.9}, "HSE06 against r²SCAN+rVV10": {"on_each_member's_sign": {"agree": 3, "disagree": 0}, "on_each_pair's_order": {"agree": 2, "disagree": 0, "too_close_to_tell": 1}, "mean_difference": 0.98, "mean_absolute_difference_as_percent_of_the_mean_size": 23.4, "mean_absolute_difference_in_changes_between_members_as_percent_of_their_mean_size": 52.9}}}, {"quantity": "the crystal's ionisation energy through the film's faces, as their mean, in eV", "methods_and_checks": ["Single points, in VASP unless another code is named, on r²SCAN+rVV10 structures that the learned potential PET-MAD searched, at 0 K with static nuclei. One-shot HSE06 is HSE06's energy and levels on r²SCAN+rVV10's orbitals, without self-consistency. The crystals' ionisation energies in HSE06, one-shot or self-consistent, against 9 from photoemission on oxides and GaN: 7% off on average (our mark is 10%), and 3 are too large in size; the changes between them are 71% off (mark 50%), and 24 of 27 go the right way. This missed our marks. A search with twice the effort, from another seed, found a lower form, by over 0.02 J/m², in 0 of 40 bare films that keep their phase. The largest gain was 0.00 J/m², or 0% of their mean surface energy. The records give the forms so found, but a film with no such start may have missed as much. One-shot gaps are wider than self-consistent ones by 10% in TiO2, 32% in CeO2, and within 5% of them in our other compounds that had both."], "members": [{"member": "HfO2", "r²SCAN+rVV10": 6.25, "one-shot HSE06": 6.98, "HSE06": 6.91}, {"member": "ZrO2", "r²SCAN+rVV10": 6.17, "one-shot HSE06": 6.89, "HSE06": 6.81}, {"member": "Hf0.5Zr0.5O2", "r²SCAN+rVV10": 6.2, "one-shot HSE06": 6.93, "HSE06": 6.85}], "agreement": {"margin": 0.05, "all methods": {"on_each_member's_sign": {"agree": 3, "disagree": 0}, "on_each_pair's_order": {"agree": 1, "disagree": 0, "too_close_to_tell": 2}}, "one-shot HSE06 against r²SCAN+rVV10": {"on_each_member's_sign": {"agree": 3, "disagree": 0}, "on_each_pair's_order": {"agree": 1, "disagree": 0, "too_close_to_tell": 2}, "mean_difference": 0.727, "mean_absolute_difference_as_percent_of_the_mean_size": 11.7, "mean_absolute_difference_in_changes_between_members_as_percent_of_their_mean_size": 12.5}, "HSE06 against r²SCAN+rVV10": {"on_each_member's_sign": {"agree": 3, "disagree": 0}, "on_each_pair's_order": {"agree": 1, "disagree": 0, "too_close_to_tell": 2}, "mean_difference": 0.65, "mean_absolute_difference_as_percent_of_the_mean_size": 10.5, "mean_absolute_difference_in_changes_between_members_as_percent_of_their_mean_size": 25.0}}}, {"quantity": "the mean surface stress, in N/m", "methods_and_checks": ["Single points, in VASP unless another code is named, on r²SCAN+rVV10 structures that the learned potential PET-MAD searched, at 0 K with static nuclei. One-shot HSE06 is HSE06's energy and levels on r²SCAN+rVV10's orbitals, without self-consistency. It hasn't been checked against measurements. A search with twice the effort, from another seed, found a lower form, by over 0.02 J/m², in 0 of 40 bare films that keep their phase. The largest gain was 0.00 J/m², or 0% of their mean surface energy. The records give the forms so found, but a film with no such start may have missed as much."], "members": [{"member": "HfO2", "r²SCAN+rVV10": -0.66}, {"member": "ZrO2", "r²SCAN+rVV10": -0.65}, {"member": "Hf0.5Zr0.5O2", "r²SCAN+rVV10": -0.67}]}]}